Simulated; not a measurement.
{"material": "amorphous Si₉₁B₉ oxynitride with 90% N", "family": "silicate glasses and oxynitrides", "design": {"base": "Si", "second": "B", "second_percent": 9, "third": null, "third_percent": 0, "fourth": null, "fourth_percent": 0, "nitrogen": 90}, "nominal_atomic_percent": {"B": 3.83, "N": 51.67, "O": 5.74, "Si": 38.75}, "method": "One cell of this glass, which learned potentials quenched from the melt and DFT then relaxed. One cell's values scatter about the glass's. Springs kept the hot anions from pairing. So fast a quench leaves more disorder than a real glass has, and the composition may really crystallise or unmix. VASP then calculated the cells in r²SCAN+rVV10 at one k-point, without spin. A cell counts as relaxed if no force is over 0.15 eV/Å. A learned potential proposes how the ions follow a strain or a field, and directions in which it slides are pinned. That can leave one cell's modulus a fifth too high. The moduli are Voigt's averages, an upper bound. Neighbours are counted within 1.32 times the cation's usual distance to its three nearest anions, and their means are over the cations. The mean bond length averages each kind of bond's median. The formation energy is from the elements' crystals and molecules, whose runs had their own cutoff and k-meshes, with no correction. The electrons' responses are plain r²SCAN's. The spectrum is of independent electrons on a finer mesh, with the empty bands raised by HSE06's shift. Tauc's line is fitted where α is 30,000 to 200,000 per cm, and no gap is given where it ends well below the cells' lowest transitions. The index is at 633 nm, from ε∞ in a finite field, with that spectrum's dispersion.", "check_against_measurements": {"summary": "Against measurements on dense films and bulk glasses of oxides and oxynitrides, this method's mean error, and its root-mean-square error in a change, were: density 1% low and 5% (45 cases); Young's modulus 18% low and 21% (29 cases); index 1% high and 3% (34 cases); dielectric constant κ 3% low and 37% (76 cases); Tauc gap 13% low and 23% (31 cases, and 1 with no value). Over amorphous materials of all sorts, they were 1% high and 2% for 50 bond lengths, and 1% high and 13% for 53 coordination numbers. No formation energy or thermal conductivity was compared.", "properties": {"density": {"bar": "met", "least_change_taken_as_resolved": "12%"}, "Young's modulus": {"bar": "missed, with an error in a change of 21% (23% among films), against a bar of 11% and 64% for predicting no change", "least_change_taken_as_resolved": "26%"}, "refractive index": {"bar": "missed, with an error in a change of 4.1% among films, against a bar of 3.5% and 19% for predicting no change", "least_change_taken_as_resolved": "7%"}, "dielectric constant κ": {"bar": "missed, with an error in a change of 37% (45% among films), against a bar of 15% and 90% for predicting no change", "least_change_taken_as_resolved": "57%"}, "Tauc gap": {"bar": "missed, with an error in a change of 23%, against a bar of 9% and 39% for predicting no change", "least_change_taken_as_resolved": "26%"}, "mean bond length": {"bar": "missed, with an error in a change of 2.7% among films, against a bar of 2% and 22% for predicting no change", "least_change_taken_as_resolved": "4%"}, "mean coordination number": {"bar": "missed, with an error in a change of 13% (15% among films), against a bar of 10% and 69% for predicting no change", "least_change_taken_as_resolved": "17%"}}}, "caution": "Some of these results are doubtful; see the notes after them.", "atoms_in_the_cell": {"B": 3, "N": 51, "O": 6, "Si": 39}, "density_g_per_cm3": 3.131, "youngs_modulus_gpa": 260.66, "mean_coordination": 3.976, "mean_bond_length_angstrom": 1.716, "formation_energy_ev_per_atom": -1.219, "bulk_modulus_gpa": 174.784, "shear_modulus_gpa": 104.143, "failures": [], "structure_from_the_learned_potential": {"cubic_cell_side_angstrom": 10.098, "positions_angstrom": {"B": [[7.827, 7.699, 2.117], [2.495, 7.812, 1.703], [1.953, 9.727, 8.661]], "N": [[5.127, 5.739, 1.363], [2.071, 9.99, 4.902], [9.782, 8.872, 4.919], [8.397, 3.145, 4.5], [2.344, 0.564, 9.724], [2.325, 6.334, 1.925], [9.493, 5.314, 8.733], [0.08, 0.516, 0.59], [4.075, 2.625, 0.134], [9.698, 1.245, 5.977], [5.842, 6.393, 6.242], [3.121, 2.335, 5.001], [7.267, 4.785, 2.742], [0.615, 4.361, 6.275], [4.64, 5.917, 3.776], [3.303, 7.53, 6.045], [0.584, 6.935, 3.796], [1.27, 2.903, 0.52], [0.843, 10.026, 7.645], [7.532, 4.891, 10.015], [3.436, 4.747, 5.711], [4.312, 8.708, 3.872], [5.977, 9.707, 2.43], [5.739, 3.541, 4.818], [7.005, 1.439, 6.068], [6.142, 2.301, 2.335], [4.292, 0.262, 6.193], [7.727, 0.351, 0.673], [9.058, 2.95, 1.511], [3.686, 3.727, 2.734], [0.422, 7.295, 6.982], [2.484, 2.637, 7.759], [9.629, 5.688, 1.372], [8.966, 8.571, 2.183], [3.73, 8.372, 1.139], [1.102, 1.493, 2.85], [4.985, 2.615, 7.288], [8.266, 9.966, 8.196], [9.222, 2.462, 8.689], [5.317, 7.137, 9.07], [2.154, 5.616, 7.904], [8.78, 5.835, 5.3], [9.431, 8.016, 9.644], [1.552, 8.877, 2.115], [7.426, 4.175, 7.128], [0.613, 4.284, 3.384], [7.805, 7.137, 7.542], [5.258, 9.936, 9.606], [2.751, 8.498, 8.588], [3.492, 0.935, 2.377], [6.936, 7.369, 3.214]], "O": [[5.955, 9.015, 7.371], [8.094, 0.818, 3.491], [6.614, 2.134, 9.211], [6.706, 9.235, 5.101], [5.234, 4.54, 8.947], [7.52, 7.118, 0.899]], "Si": [[8.361, 1.504, 4.961], [0.608, 2.99, 2.217], [3.64, 1.818, 6.609], [4.319, 9.495, 2.293], [5.804, 5.693, 9.922], [2.505, 2.269, 9.545], [8.355, 4.026, 8.587], [9.891, 7.19, 5.283], [4.326, 8.56, 9.608], [3.484, 9.095, 5.3], [8.971, 8.33, 8.044], [2.443, 1.247, 3.863], [7.485, 5.8, 6.429], [0.636, 9.989, 5.842], [7.074, 0.836, 2.182], [6.766, 0.449, 9.385], [0.214, 8.515, 3.233], [5.198, 2.925, 8.968], [6.048, 8.694, 3.765], [6.109, 7.461, 7.6], [9.071, 9.367, 0.651], [9.468, 1.021, 7.711], [8.894, 6.394, 10.07], [1.636, 0.409, 1.343], [0.463, 5.591, 7.513], [2.32, 7.28, 7.449], [0.766, 5.8, 2.556], [9.796, 2.131, 0.176], [4.026, 3.711, 4.474], [6.073, 5.994, 2.789], [9.665, 4.32, 4.857], [2.289, 4.196, 6.872], [6.351, 3.009, 6.353], [3.746, 5.436, 2.311], [6.894, 3.376, 3.567], [4.314, 6.202, 5.457], [4.427, 2.417, 1.824], [8.349, 4.502, 1.464], [6.009, 0.055, 6.245]]}}, "structure_relaxed_by_dft": {"cubic_cell_side_angstrom": 10.092, "positions_angstrom": {"B": [[7.825, 7.69, 2.107], [2.495, 7.8, 1.704], [1.963, 9.732, 8.659]], "N": [[5.129, 5.726, 1.367], [2.074, 9.976, 4.881], [9.782, 8.878, 4.915], [8.383, 3.15, 4.508], [2.347, 0.575, 9.72], [2.318, 6.321, 1.917], [9.465, 5.313, 8.727], [0.095, 0.511, 0.596], [4.073, 2.629, 0.128], [9.692, 1.249, 5.976], [5.827, 6.393, 6.233], [3.127, 2.325, 4.99], [7.267, 4.784, 2.746], [0.611, 4.367, 6.277], [4.63, 5.91, 3.772], [3.293, 7.529, 6.045], [0.57, 6.928, 3.791], [1.267, 2.899, 0.535], [0.873, 10.047, 7.633], [7.512, 4.862, 10.018], [3.416, 4.748, 5.694], [4.317, 8.71, 3.865], [5.99, 9.705, 2.431], [5.731, 3.536, 4.805], [6.995, 1.434, 6.065], [6.129, 2.301, 2.322], [4.285, 0.261, 6.192], [7.744, 0.374, 0.664], [9.045, 2.94, 1.52], [3.674, 3.717, 2.731], [0.406, 7.307, 6.984], [2.485, 2.649, 7.756], [9.629, 5.672, 1.377], [8.963, 8.558, 2.17], [3.73, 8.357, 1.141], [1.106, 1.488, 2.852], [4.972, 2.622, 7.275], [8.275, 9.943, 8.184], [9.221, 2.457, 8.687], [5.306, 7.128, 9.067], [2.141, 5.625, 7.9], [8.772, 5.835, 5.299], [9.448, 8.005, 9.634], [1.564, 8.871, 2.123], [7.413, 4.169, 7.12], [0.607, 4.274, 3.394], [7.787, 7.129, 7.538], [5.261, 9.936, 9.632], [2.751, 8.498, 8.595], [3.492, 0.934, 2.365], [6.939, 7.366, 3.205]], "O": [[5.946, 9.016, 7.391], [8.089, 0.824, 3.493], [6.609, 2.133, 9.182], [6.699, 9.218, 5.111], [5.233, 4.546, 8.934], [7.52, 7.093, 0.882]], "Si": [[8.351, 1.508, 4.966], [0.604, 2.984, 2.227], [3.63, 1.817, 6.603], [4.332, 9.492, 2.278], [5.811, 5.687, 9.922], [2.5, 2.28, 9.539], [8.332, 4.012, 8.586], [9.869, 7.197, 5.274], [4.331, 8.551, 9.608], [3.486, 9.089, 5.291], [8.968, 8.303, 8.034], [2.447, 1.245, 3.856], [7.473, 5.793, 6.423], [0.646, 9.999, 5.831], [7.078, 0.845, 2.174], [6.773, 0.447, 9.376], [0.217, 8.515, 3.225], [5.189, 2.93, 8.951], [6.053, 8.688, 3.764], [6.096, 7.454, 7.596], [9.079, 9.358, 0.64], [9.472, 1.017, 7.707], [8.91, 6.394, 10.072], [1.653, 0.406, 1.348], [0.45, 5.595, 7.514], [2.32, 7.285, 7.458], [0.766, 5.786, 2.56], [9.777, 2.117, 0.184], [4.02, 3.708, 4.468], [6.072, 5.991, 2.792], [9.651, 4.315, 4.861], [2.287, 4.203, 6.871], [6.342, 3.008, 6.341], [3.743, 5.426, 2.305], [6.886, 3.37, 3.558], [4.296, 6.201, 5.451], [4.422, 2.416, 1.816], [8.34, 4.492, 1.466], [6.0, 0.054, 6.25]]}}, "notes_on_the_results": {"known_limit": "Over the 6 cells of amorphous Si₉₁B₉ oxynitride with 90% N, 3 of the 23 B atoms have only two neighbours. The learned potential's fast quench often leaves such atoms, so boron's coordination here, and the properties that depend on it, needn't be a real glass's. "}, "run_times": ["melt and quench on the learned potential PET-MAD-S 1.6 (with VASP's single points, to correct its pressure), 6 runs (99 to 103 atoms): 5,201 to 8,106 s each on 4 vCPUs (AMD EPYC).", "r²SCAN+rVV10 relaxation in VASP, 6 runs (99 to 103 atoms): 174 to 638 s each on 16 vCPUs (AMD EPYC, Intel Xeon).", "r²SCAN response to a field in VASP, 3 runs (101 atoms): 508 to 1,244 s each on 16 vCPUs (AMD EPYC).", "r²SCAN+rVV10 force constants in VASP, 3 runs (101 atoms): 414 to 963 s each on 16 vCPUs (AMD EPYC).", "r²SCAN+rVV10 elastic constants in VASP, 6 runs (99 to 103 atoms): 478 to 1,471 s each on 16 vCPUs (AMD EPYC).", "HSE06 levels in VASP, 4 runs (101 to 103 atoms): 94 to 512 s each on 16 vCPUs (AMD EPYC, Intel Xeon).", "r²SCAN optical spectrum in VASP, 4 runs (101 to 103 atoms): 313 to 686 s each on 16 vCPUs (AMD EPYC, Intel Xeon).", "r²SCAN response to a field in VASP, with no result: 245 s on 16 vCPUs (AMD EPYC)."]}